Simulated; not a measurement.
{"formula": "CuP4N7", "space_group": "Pmn2_1", "property": "Seebeck coefficient against doping and temperature", "of": {"carriers": "electrons"}, "method": {"name": "Boltzmann equation at a constant relaxation time, on HSE06's bands with spin–orbit coupling, as our own script fitted them to its levels and r²SCAN's", "program": "The DFT code and BoltzTraP2 26.3.1", "known_error": "In our only tests with gaps over 1 eV in r²SCAN, on three oxides and TiCoSb, whose gaps reach 2.2 eV, it fell short of all 14 measured coefficients, typically by a third. Our checks add no k-points between the lines that a note describes, so a value can occasionally be off by several times what they show, above all where many bands cross near an edge, as in a supercell."}, "notes": ["Each mass is that of one parabolic band with as many electrons and the same conductivity or Seebeck coefficient.", "The values without an axis are for grains of all orientations side by side.", "While one sign of carrier conducts, the coefficient depends on how the relaxation time changes with energy, and not on its length. The second set of values has scattering in proportion to the density of states, which in doped crystals missed measurements by more, nearly always falling short, and sometimes had the wrong sign.", "Doping only moves the Fermi level in the static crystal's bands, which is crude at 10²¹ per cm³. Phonon drag and polarons are left out, and whether the crystal can be so doped or so heated isn't calculated.", "The remaining notes are on the crystal's structure and ground state.", "The gap in r²SCAN is typically 20 to 30% too narrow, by our tests."], "caution": "Some of these results are doubtful; see the notes after them.", "structure": {"cell": {"a": 12.076, "b": 4.962, "c": 4.647}, "sites": [["Cu", "2a", 0, 0.1624, 0], ["P", "4b", 0.1197, 0.6686, 0.0815], ["P", "4b", 0.2491, 0.8242, 0.553], ["N", "2a", 0, 0.7665, 0.9732], ["N", "4b", 0.1384, 0.7311, 0.4125], ["N", "4b", 0.1413, 0.3553, 1.0002], ["N", "4b", 0.2179, 0.8693, 0.9096]], "relaxed_in": "r²SCAN", "starting_structure": "a calculated one from the Alexandria database"}, "values": {"net_doping_per_cm3": [1e+18, 1e+19, 1e+20, 1e+21], "seebeck_coefficient_microvolt_per_K": {"300 K": [-674, -476, -283, -115], "600 K": [-756, -558, -360, -167], "900 K": [-789, -590, -392, -194]}, "seebeck_coefficient_with_scattering_by_density_of_states_microvolt_per_K": {"300 K": [-599, -402, -212, -80], "600 K": [-709, -511, -315, -140], "900 K": [-761, -562, -365, -176]}, "seebeck_coefficient_by_axis_microvolt_per_K": {"a": {"300 K": [-647, -449, -257, -96], "600 K": [-735, -536, -339, -151], "900 K": [-774, -575, -377, -182]}, "b": {"300 K": [-695, -496, -301, -120], "600 K": [-768, -569, -371, -176], "900 K": [-804, -605, -407, -210]}, "c": {"300 K": [-696, -498, -304, -125], "600 K": [-768, -569, -371, -174], "900 K": [-795, -596, -398, -198]}}, "conductivity_over_relaxation_time_1e18_per_ohm_m_s": {"300 K": [0.02, 0.2, 2.0, 18], "600 K": [0.017, 0.17, 1.7, 15], "900 K": [0.014, 0.14, 1.4, 13]}, "conductivity_over_relaxation_time_by_axis_1e18_per_ohm_m_s": {"a": {"300 K": [0.026, 0.26, 2.5, 18], "600 K": [0.018, 0.18, 1.8, 15], "900 K": [0.014, 0.14, 1.4, 12]}, "b": {"300 K": [0.0054, 0.054, 0.55, 5.4], "600 K": [0.0051, 0.051, 0.51, 4.9], "900 K": [0.0046, 0.046, 0.46, 4.4]}, "c": {"300 K": [0.028, 0.28, 2.9, 29], "600 K": [0.027, 0.27, 2.7, 26], "900 K": [0.024, 0.24, 2.4, 23]}}, "fermi_level_above_the_conduction_band_bottom_eV": {"300 K": [-0.13, -0.07, -0.01, 0.08], "600 K": [-0.33, -0.21, -0.09, 0.05], "900 K": [-0.55, -0.37, -0.19, 0.01]}, "conductivity_mass_in_electron_masses": {"300 K": [1.4, 1.4, 1.4, 1.6], "600 K": [1.7, 1.7, 1.7, 1.8], "900 K": [2.0, 2.0, 2.0, 2.1]}, "seebeck_mass_in_electron_masses": {"300 K": [4.1, 4.1, 4.1, 4.3], "600 K": [3.8, 3.8, 3.8, 3.6], "900 K": [3.3, 3.3, 3.3, 3.0]}, "highest_power_factor_over_relaxation_time_1e10_W_per_m_K2_s": {"300 K": 25, "600 K": 43, "900 K": 50}, "doping_at_that_power_factor_per_cm3": {"300 K": 6e+20, "600 K": 9e+20, "900 K": 1e+21}, "seebeck_coefficient_at_that_power_factor_microvolt_per_K": {"300 K": -148, "600 K": -177, "900 K": -194}, "gap_of_these_bands_eV": 4.44}, "ground_state": {"method": "r²SCAN", "program": "dft", "energy_above_hull_meV_per_atom": 22, "magnetic_order": "none"}, "notes_on_the_results": {"notes": ["The bands are r²SCAN's, corrected by a fit to HSE06's own levels at 38 k-points. Near the edges the fit misses a point that is left out of it by about 3 meV, on average.", "The bands have a gap of 4.44 eV, against a gap of 3.17 eV in r²SCAN with spin–orbit coupling.", "The sums count the calculated bands' states within 1.2 eV of the band edges, with BoltzTraP2's limit on the Fermi function's argument (fd._FD_XMAX) set to 60. For the second set, our script finds the mean squared velocity at each energy in bins of 0.005 meV, on up to eight randomly shifted k-meshes.", "BoltzTraP2 interpolated the bands from 900 k-points that symmetry leaves distinct, and misses further points near the edges by about 1 meV. The crystal's lattice planes lie up to 12.1 Å apart, so each k-point near a band edge was put on a line of 16 across the zone, at right angles to those planes. As a check, the sums were repeated with lines of half as many, and with a Fourier series that is smoother from one line to the next, each time with other random shifts. That changes the given tables of Seebeck coefficients and conductivities by 1% or less, with a coefficient's size taken as at least 86 μV/K and at most 500.", "The highest power factor is sought among the dopings of 10¹⁷ to 10²¹ per cm³ that give the coefficient the carriers' own sign, and leave the Fermi level within 0.5 eV of the gap. At 900 K it is still rising at one of those limits."]}, "run_times": {"this_property": ["r²SCAN+SOC single point with band energies, 5 runs (24 atoms, 32 k-points): from 23 s (bands at 8 k-points) to 2.4 min (bands at 81 k-points) on 16 vCPUs (Intel Xeon), summing to 6.9 min.", "Gaussian-process model of a hybrid's correction to the bands, 3 runs: 2 to 3 s each on 4 vCPUs (Intel Xeon), summing to 7 s.", "HSE06+SOC single point with band energies, 3 runs (24 atoms, 18 k-points, light settings): from 4.0 min to 7.4 min (both of those: bands at 9 k-points) on 16 vCPUs (Intel Xeon), summing to 17 min.", "r²SCAN+SOC single point with band energies, 7 runs (24 atoms, 32 k-points): from 1.8 min (bands at 99 k-points) to 7.8 min (bands at 100 k-points) on 16 vCPUs (Intel Xeon), summing to 23 min.", "BoltzTraP2, band interpolation and Boltzmann transport, 3 runs (24 atoms, 32 bands): from 37 s (482 irreducible k-points) to 53 s (900 irreducible k-points) on 4 vCPUs (AMD EPYC), summing to 2.2 min.", "Together these used 13 vCPU-hours."]}}